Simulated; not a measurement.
{"series": "Ions by the loss of H from SnH(OH)ₙ, in the gas", "what_changes": "the number of OH ligands, n", "about": "These values are gathered from the members' own records, and the series may have further members that aren't given here. A pair of members is compared in the methods that have both. The methods disagree on it if two put it in opposite orders, each by more than any stated margin, and it's otherwise too close to tell if one is within that margin. Signs are counted likewise. A percentage is null where the mean size is within the margin. Agreement between methods doesn't show that they're right.", "quantities": [{"quantity": "the threshold at 0 K of dissociative attachment, with the electron on what is lost, in eV", "methods_and_checks": ["A threshold is the least energy that an electron has to bring for the parts at rest, with no barrier or resonance calculated, and a negative one means that the step gives out energy. Single points in PySCF, in a triple-zeta basis with diffuse functions (quadruple zeta for CCSD(T)), on ωB97X-D3(BJ) structures, with a shared spin–orbit shift and, unless the value is vertical, zero-point energy. A member may never have been made. Each ion has the lowest form that any start reached. Other isomers weren't searched for, and may lie lower. Thresholds of attachment aren't checked against measurements."], "members": [{"member": "e⁻ + SnH → Sn + H⁻", "note": "One determinant may give only part of the spin–orbit lowering of the free Sn, so thresholds that produce it may be too high.", "ωB97M-V": 1.79, "PBE0-D3(BJ)": 1.88, "r²SCAN-D4": 1.85, "B2GP-PLYP-D3(BJ)": 1.94, "CCSD(T)": 1.79}, {"member": "e⁻ + SnH(OH)2 → Sn(OH)2 + H⁻", "ωB97M-V": 0.15, "PBE0-D3(BJ)": 0.34, "r²SCAN-D4": 0.34, "B2GP-PLYP-D3(BJ)": 0.26, "CCSD(T)": 0.15}, {"member": "e⁻ + SnH(OH)3 → Sn(OH)3 + H⁻", "ωB97M-V": 2.28, "PBE0-D3(BJ)": 2.31, "r²SCAN-D4": 2.18, "B2GP-PLYP-D3(BJ)": 2.45, "CCSD(T)": 2.38}], "agreement": {"margin": 0.05, "all methods": {"on_each_member's_sign": {"agree": 3, "disagree": 0}, "on_each_pair's_order": {"agree": 3, "disagree": 0}}, "PBE0-D3(BJ) against ωB97M-V": {"on_each_member's_sign": {"agree": 3, "disagree": 0}, "on_each_pair's_order": {"agree": 3, "disagree": 0}, "mean_difference": 0.103, "mean_absolute_difference_as_percent_of_the_mean_size": 7.3, "mean_absolute_difference_in_changes_between_members_as_percent_of_their_mean_size": 7.5}, "r²SCAN-D4 against ωB97M-V": {"on_each_member's_sign": {"agree": 3, "disagree": 0}, "on_each_pair's_order": {"agree": 3, "disagree": 0}, "mean_difference": 0.05, "mean_absolute_difference_as_percent_of_the_mean_size": 8.3, "mean_absolute_difference_in_changes_between_members_as_percent_of_their_mean_size": 13.6}, "B2GP-PLYP-D3(BJ) against ωB97M-V": {"on_each_member's_sign": {"agree": 3, "disagree": 0}, "on_each_pair's_order": {"agree": 3, "disagree": 0}, "mean_difference": 0.143, "mean_absolute_difference_as_percent_of_the_mean_size": 10.2, "mean_absolute_difference_in_changes_between_members_as_percent_of_their_mean_size": 2.8}, "CCSD(T) against ωB97M-V": {"on_each_member's_sign": {"agree": 3, "disagree": 0}, "on_each_pair's_order": {"agree": 3, "disagree": 0}, "mean_difference": 0.0333, "mean_absolute_difference_as_percent_of_the_mean_size": 2.4, "mean_absolute_difference_in_changes_between_members_as_percent_of_their_mean_size": 4.7}}}, {"quantity": "the threshold at 0 K of dissociative ionisation, in eV", "methods_and_checks": ["A threshold is the least energy that an electron has to bring for the parts at rest, with no barrier or resonance calculated, and a negative one means that the step gives out energy. Single points in PySCF, in a triple-zeta basis with diffuse functions (quadruple zeta for CCSD(T)), on ωB97X-D3(BJ) structures, with a shared spin–orbit shift and, unless the value is vertical, zero-point energy. A member may never have been made. Each ion has the lowest form that any start reached. Other isomers weren't searched for, and may lie lower. The check that follows covers only the members that are marked as within it. On 16 measured thresholds of dissociative ionisation (of halomethanes, three hydrides and three carbonyls), ωB97M-V is off by a mean of 0.25 eV (2.1%), which passes the limit of 3% that was set beforehand, as do its trends."], "members": [{"member": "e⁻ + SnH → Sn⁺ + H + 2 e⁻", "ωB97M-V": 9.59, "PBE0-D3(BJ)": 9.62, "r²SCAN-D4": 9.78, "B2GP-PLYP-D3(BJ)": 9.51, "CCSD(T)": 9.65}, {"member": "e⁻ + SnH(OH)2 → Sn(OH)2⁺ + H + 2 e⁻", "ωB97M-V": 10.38, "PBE0-D3(BJ)": 10.25, "r²SCAN-D4": 10.28, "B2GP-PLYP-D3(BJ)": 10.27, "CCSD(T)": 10.43}, {"member": "e⁻ + SnH(OH)3 → Sn(OH)3⁺ + H + 2 e⁻", "ωB97M-V": 11.11, "PBE0-D3(BJ)": 10.96, "r²SCAN-D4": 11.01, "B2GP-PLYP-D3(BJ)": 11.01, "CCSD(T)": 11.12}], "agreement": {"margin": 0.05, "all methods": {"on_each_member's_sign": {"agree": 3, "disagree": 0}, "on_each_pair's_order": {"agree": 3, "disagree": 0}}, "PBE0-D3(BJ) against ωB97M-V": {"on_each_member's_sign": {"agree": 3, "disagree": 0}, "on_each_pair's_order": {"agree": 3, "disagree": 0}, "mean_difference": -0.0833, "mean_absolute_difference_as_percent_of_the_mean_size": 1.0, "mean_absolute_difference_in_changes_between_members_as_percent_of_their_mean_size": 11.8}, "r²SCAN-D4 against ωB97M-V": {"on_each_member's_sign": {"agree": 3, "disagree": 0}, "on_each_pair's_order": {"agree": 3, "disagree": 0}, "mean_difference": -0.00333, "mean_absolute_difference_as_percent_of_the_mean_size": 1.3, "mean_absolute_difference_in_changes_between_members_as_percent_of_their_mean_size": 19.1}, "B2GP-PLYP-D3(BJ) against ωB97M-V": {"on_each_member's_sign": {"agree": 3, "disagree": 0}, "on_each_pair's_order": {"agree": 3, "disagree": 0}, "mean_difference": -0.0967, "mean_absolute_difference_as_percent_of_the_mean_size": 0.9, "mean_absolute_difference_in_changes_between_members_as_percent_of_their_mean_size": 2.0}, "CCSD(T) against ωB97M-V": {"on_each_member's_sign": {"agree": 3, "disagree": 0}, "on_each_pair's_order": {"agree": 3, "disagree": 0}, "mean_difference": 0.04, "mean_absolute_difference_as_percent_of_the_mean_size": 0.4, "mean_absolute_difference_in_changes_between_members_as_percent_of_their_mean_size": 3.3}}}, {"quantity": "the threshold at 0 K of dissociative attachment, with the electron on what remains, in eV", "methods_and_checks": ["A threshold is the least energy that an electron has to bring for the parts at rest, with no barrier or resonance calculated, and a negative one means that the step gives out energy. Single points in PySCF, in a triple-zeta basis with diffuse functions (quadruple zeta for CCSD(T)), on ωB97X-D3(BJ) structures, with a shared spin–orbit shift and, unless the value is vertical, zero-point energy. A member may never have been made. Each ion has the lowest form that any start reached. Other isomers weren't searched for, and may lie lower. Thresholds of attachment aren't checked against measurements."], "members": [{"member": "e⁻ + SnH → Sn⁻ + H", "ωB97M-V": 1.44, "PBE0-D3(BJ)": 1.22, "r²SCAN-D4": 1.17, "B2GP-PLYP-D3(BJ)": 1.33, "CCSD(T)": 1.28}, {"member": "e⁻ + SnH(OH)2 → Sn(OH)2⁻ + H", "ωB97M-V": 0.4, "PBE0-D3(BJ)": 0.35, "r²SCAN-D4": 0.41, "B2GP-PLYP-D3(BJ)": 0.29, "CCSD(T)": 0.34}, {"member": "e⁻ + SnH(OH)3 → Sn(OH)3⁻ + H", "ωB97M-V": 0.04, "PBE0-D3(BJ)": 0.03, "r²SCAN-D4": 0.01, "B2GP-PLYP-D3(BJ)": -0.06, "CCSD(T)": 0.05}], "agreement": {"margin": 0.05, "all methods": {"on_each_member's_sign": {"agree": 2, "disagree": 0, "too_close_to_tell": 1}, "on_each_pair's_order": {"agree": 3, "disagree": 0}}, "PBE0-D3(BJ) against ωB97M-V": {"on_each_member's_sign": {"agree": 2, "disagree": 0, "too_close_to_tell": 1}, "on_each_pair's_order": {"agree": 3, "disagree": 0}, "mean_difference": -0.0933, "mean_absolute_difference_as_percent_of_the_mean_size": 14.9, "mean_absolute_difference_in_changes_between_members_as_percent_of_their_mean_size": 15.0}, "r²SCAN-D4 against ωB97M-V": {"on_each_member's_sign": {"agree": 2, "disagree": 0, "too_close_to_tell": 1}, "on_each_pair's_order": {"agree": 3, "disagree": 0}, "mean_difference": -0.0967, "mean_absolute_difference_as_percent_of_the_mean_size": 16.5, "mean_absolute_difference_in_changes_between_members_as_percent_of_their_mean_size": 20.0}, "B2GP-PLYP-D3(BJ) against ωB97M-V": {"on_each_member's_sign": {"agree": 2, "disagree": 0, "too_close_to_tell": 1}, "on_each_pair's_order": {"agree": 3, "disagree": 0}, "mean_difference": -0.107, "mean_absolute_difference_as_percent_of_the_mean_size": 17.0, "mean_absolute_difference_in_changes_between_members_as_percent_of_their_mean_size": 0.7}, "CCSD(T) against ωB97M-V": {"on_each_member's_sign": {"agree": 2, "disagree": 0, "too_close_to_tell": 1}, "on_each_pair's_order": {"agree": 3, "disagree": 0}, "mean_difference": -0.07, "mean_absolute_difference_as_percent_of_the_mean_size": 12.2, "mean_absolute_difference_in_changes_between_members_as_percent_of_their_mean_size": 12.1}}}]}